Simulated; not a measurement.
{"formula": "C4H5DyN2O7S", "space_group": "P2_1/c", "property": "refractive index and optical absorption", "method": {"name": "r²SCAN+rVV10 by independent particles, moved to HSE06's gap, without excitons, local fields, phonons or spin–orbit coupling", "program": "our DFT code", "known_error": "We have no test with 4f electrons held in the core, and in our tests on 54 other crystals with direct gaps over 1.2 eV, it missed the refractive index measured below the gap by 3% on average."}, "notes": ["Local fields would lower the index and the absorption most for light polarised perpendicular to its layers. In our tests on four layered semiconductors, that index less the one within the layers was 0.2 to 0.6 too high, so a large birefringence may be half the real one, and a small one many times too small or of the wrong sign. The 4f electrons of Dy are held in the core, so every transition from or to them is missing, and the real crystal can absorb light below these onsets.", "The remaining notes are on the crystal's structure and ground state.", "Dy is calculated as trivalent, with its 4f electrons held in the core, so their moment and levels are left out. Its PAW file is pslibrary's, regenerated with an added f projector that was set by agreement with VASP.", "The gap in r²SCAN+rVV10 is usually too narrow, but the 4f levels that are left out, above all Pr's and Tb's, can really lie inside a wide gap, and make the real one narrower still."], "structure": {"cell": {"a": 11.055, "b": 6.403, "c": 11.995, "beta": 107.7}, "sites": [["Dy", "4e", 0.1599, 0.1362, 0.1057], ["C", "4e", 0.2742, 0.2239, 0.891], ["C", "4e", 0.3889, 0.2344, 0.9918], ["C", "4e", 0.485, 0.7379, 0.9976], ["C", "4e", 0.4891, 0.2288, 0.1763], ["O", "4e", 0.0424, 0.0215, 0.2245], ["O", "4e", 0.0502, 0.6795, 0.5099], ["O", "4e", 0.133, 0.0103, 0.6004], ["O", "4e", 0.1754, 0.1563, 0.9128], ["O", "4e", 0.1991, 0.6227, 0.9389], ["O", "4e", 0.2623, 0.6967, 0.627], ["O", "4e", 0.2791, 0.2188, 0.2923], ["N", "4e", 0.3746, 0.2135, 0.1012], ["N", "4e", 0.4238, 0.7434, 0.8805], ["H", "4e", 0.0359, 0.0585, 0.8102], ["H", "4e", 0.0823, 0.5267, 0.8045], ["H", "4e", 0.3291, 0.7236, 0.8437], ["H", "4e", 0.4327, 0.7189, 0.0593], ["H", "4e", 0.4875, 0.722, 0.2302], ["S", "4e", 0.1628, 0.6765, 0.0423]], "relaxed_in": "r²SCAN+rVV10", "starting_structure": "a measured one from the Crystallography Open Database"}, "values": {"refractive_index_at_long_wavelengths": 1.72, "electronic_permittivity": 2.94, "refractive_index_at_589_nm": 1.74, "refractive_index_at_589_nm_by_polarisation": {"along b": 1.61, "at 32° from c": 1.79, "at 49° from a": 1.82}, "birefringence_at_long_wavelengths": 0.191, "birefringence_at_589_nm": 0.213, "abbe_number": 37, "onset_of_direct_absorption_at_1_per_μm_eV": 4.93, "onset_above_band_gap_eV": 0.11, "onset_of_direct_absorption_at_10_per_μm_eV": 4.98, "direct_absorption_at_589_nm_per_μm": 0, "efficiency_of_an_ideal_solar_cell_0.5_μm_thick_by_direct_absorption_percent": 0.0}, "ground_state": {"method": "r²SCAN+rVV10", "program": "our DFT code", "energy_above_hull_meV_per_atom": 92, "magnetic_order_without_4f_moments": "none"}, "notes_on_the_results": {"notes": ["Every transition is moved up by 0.86 eV, which makes the least direct gap 4.82 eV, as in HSE06. That is also its band gap.", "The transition across r²SCAN+rVV10's least direct gap, at Γ, is forbidden or nearly so: its Kane energy 2|p|²/m is under 0.01 eV. The first transition at that point whose mean Kane energy is 1 eV or more lies 0.15 eV higher.", "The polarisations' onsets lie close together: their spread, from where one reaches 1 per μm to where all do, is 0.03 eV.", "Up to 12 eV, the mean ε₂, smoothed by 0.1 eV, has peaks of 2.0 at 5.7 eV, 1.8 at 6.8 eV, 1.3 at 8.4 eV and 2.8 at 11.4 eV.", "The onsets share the error of HSE06's gap. In our tests on crystals other than halides to which it gave 4 to 6 eV, HSE06 missed 14 measured band gaps by 0.4 eV on average, nearly always too narrow, and 28 edges of absorption by as much, either way."]}, "run_times": {"this_property": ["Our DFT code, HSE06 single point with band energies (80 atoms, 9 k-points, bands at 7 k-points): 6.2 min on 32 vCPUs (AMD EPYC).", "Our DFT code, r²SCAN+rVV10 single point with independent-particle optics (80 atoms, 24 k-points, 12-point k-mesh for the optics, 394 bands, k·p interpolation between the k-points): 81 s on 16 vCPUs (AMD EPYC).", "Our DFT code, r²SCAN+rVV10 single point with independent-particle optics (80 atoms, 24 k-points, 1 k-point for the optics, 141 empty bands): 56 s on 16 vCPUs (AMD EPYC).", "Together these used 3.9 vCPU-hours."]}}